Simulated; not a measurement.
{"formula": "Ba3AlO4F", "space_group": "Pnma", "property": "refractive index and optical absorption", "method": {"name": "r²SCAN by independent particles, moved to HSE06's gap, without excitons, local fields, phonons or spin–orbit coupling", "program": "dft", "known_error": "In our tests on 54 crystals with direct gaps over 1.2 eV, it missed the refractive index measured below the gap by 3% on average, while Abbe numbers were about a quarter too high, and absorption near the edge was often only half the measured."}, "notes": ["The remaining notes are on the crystal's structure and ground state.", "The gap in r²SCAN is typically 20 to 30% too narrow, by our tests."], "structure": {"cell": {"a": 10.441, "b": 8.136, "c": 7.259}, "sites": [["Ba", "4c", 0.035, 0.25, 0.0993], ["Ba", "8d", 0.1673, 0.0249, 0.6001], ["Al", "4c", 0.3976, 0.25, 0.8104], ["O", "4c", 0.2324, 0.25, 0.8704], ["O", "4c", 0.4898, 0.25, 0.0153], ["O", "8d", 0.0717, 0.5655, 0.1936], ["F", "4c", 0.2716, 0.25, 0.3372]], "relaxed_in": "r²SCAN", "starting_structure": "a guess, made by putting other elements into another crystal's structure, and relaxing or resizing it with learned potentials"}, "values": {"refractive_index_at_long_wavelengths": 1.81, "electronic_permittivity": 3.26, "refractive_index_at_589_nm": 1.83, "refractive_index_at_589_nm_by_polarisation": {"along a": 1.84, "along b": 1.84, "along c": 1.82}, "birefringence_at_long_wavelengths": 0.021, "birefringence_at_589_nm": 0.022, "abbe_number": 47, "onset_of_direct_absorption_at_1_per_μm_eV": 6.14, "onset_above_band_gap_eV": 0.39, "onset_of_direct_absorption_at_10_per_μm_eV": 6.49, "direct_absorption_at_589_nm_per_μm": 0, "efficiency_of_an_ideal_solar_cell_0.5_μm_thick_by_direct_absorption_percent": 0.0}, "ground_state": {"method": "r²SCAN", "program": "dft", "energy_above_hull_meV_per_atom": 0, "magnetic_order": "none"}, "notes_on_the_results": {"notes": ["Every transition is moved up by 0.99 eV, which makes the least direct gap 5.82 eV, as in HSE06. The band gap in HSE06 is 5.76 eV, and without phonons nothing is absorbed between the two.", "The transition across r²SCAN's least direct gap, at Γ, is forbidden or nearly so: its Kane energy 2|p|²/m is under 0.01 eV. The first transition at that point whose mean Kane energy is 1 eV or more lies 0.80 eV higher.", "Direct absorption that is under 1 per μm, but can still matter in a thick piece, begins at the least direct gap of 5.82 eV.", "Some polarisation reaches 1 per μm at 6.08 eV, and at 6.21 eV all of them do, a spread of 0.14 eV. By axis, it is first reached at 6.21 eV along a, 6.14 eV along b and 6.08 eV along c.", "Up to 13 eV, the mean ε₂, smoothed, has a peak of 4.3 at 8.9 eV.", "The onsets share the error of HSE06's gap. In our tests on crystals other than halides to which it gave 4 to 6 eV, HSE06 missed 14 measured band gaps by 0.4 eV on average, nearly always too narrow, and 28 edges of absorption by as much, either way."]}, "run_times": {"this_property": ["HSE06 single point with band energies (36 atoms, 12 k-points, bands at 7 k-points): 47 s on 16 vCPUs (AMD EPYC).", "r²SCAN single point with independent-particle optics, 2 runs (36 atoms, 36 k-points): 27 s (1 k-point for the optics, 135 empty bands) and 18 min (184 empty bands) on 16 vCPUs (AMD EPYC).", "Together these used 5.2 vCPU-hours."]}}